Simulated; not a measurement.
{"formula": "YZrGa4", "space_group": "Immm", "property": "electric field gradients and quadrupole couplings", "method": {"name": "r²SCAN", "program": "dft", "known_error": "In our tests on 74 crystals, 83 quadrupole couplings of various elements lay typically 10% from the measured ones, and within 25% four times in five, though small ones can be far off."}, "notes": ["The gradients are for atoms at rest. Vzz is the tensor's principal value of largest size. A coupling is the size of eQVzz/h, for the isotope's tabulated quadrupole moment Q (Stone, IAEA, INDC(NDS)-0833, 2021)."], "caution": "Some of these results are doubtful; see the notes after them.", "values": {"sites": {"Y": {"Vzz_1e21_V_per_m2": -0.79, "asymmetry": 0.82}, "Zr": {"Vzz_1e21_V_per_m2": 0.28, "asymmetry": 0.44, "isotope": "91Zr", "quadrupole_coupling_size_MHz": 1.2, "highest_NQR_line_MHz": 0.347}, "Ga": {"Vzz_1e21_V_per_m2": 0.76, "asymmetry": 0.57, "Vzz_axis": "at 56° to its shortest bond (to Ga)", "isotope": "69Ga", "quadrupole_coupling_size_MHz": 3.16, "highest_NQR_line_MHz": 1.66}}}, "structure": {"cell": {"a": 4.118, "b": 7.166, "c": 7.764}, "sites": [["Y", "2a", 0, 0, 0], ["Zr", "2c", 0.5, 0.5, 0], ["Ga", "8l", 0, 0.334, 0.2475]], "relaxed_in": "r²SCAN", "starting_structure": "a calculated one from the Alexandria database"}, "ground_state": {"method": "r²SCAN", "program": "dft", "energy_above_hull_meV_per_atom": 62, "magnetic_order": "none"}, "notes_on_the_results": {"notes": ["By Löwdin's projections, Ga's p orbital along the axis of Vzz holds 0.84 electrons, and the two across it 0.80 each on average. These counts move charge from anions to cations, so they compare only between sites with like neighbours, and to about 0.03 electron. In our tests an imbalance of under 0.2 electron followed the gradient poorly.", "At Y and Zr, a coarser mesh of k-points may change the gradient by up to a quarter, or by 0.04 × 10²¹ V/m² where it is small.", "Where the asymmetry is near 1, Vzz's sign and axis say little."]}, "run_times": {"this_property": ["r²SCAN single point with electric field gradients (6 atoms, 3,600 k-points): 16 s on 16 vCPUs (AMD EPYC).", "r²SCAN single point with electric field gradients (6 atoms, 1,600 k-points): 25 s on 4 vCPUs (AMD EPYC).", "r²SCAN single point (6 atoms, 768 k-points): 17 s on 4 vCPUs (AMD EPYC).", "Together these used 7.1 vCPU-minutes."]}}